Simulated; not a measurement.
{"formula": "YSc2MgO", "space_group": "P4/mmm", "property": "orbital make-up of the electronic states", "method": {"name": "r²SCAN, with Löwdin's projections of the states", "program": "our DFT code", "known_error": "In our tests on 61 crystals, our DFT code and VASP agreed within 0.05 eV on a centre and 1 point on a share nine times in ten, but another choice of orbitals often changes a share by 10 to 60% of itself, and typically moves a centre by 0.1 eV, or by 0.3 for an early metal's d and 0.7 for a metal's p."}, "notes": ["Our DFT code projects the states on free atoms' orbitals, made orthogonal by Löwdin's method, and our own script averages over energy, so counts and shares are approximate.", "A shell's centre is the mean energy of the middle 80% of its filled states, over all its element's atoms, and its marks are the means around their 10% and 90% points. Its count includes its share of the bonds, so a formally empty shell has one too.", "What a shell has below the lowest energy that is counted, as in the 2s bands of N, O and F, is left out, so its count can be short.", "Energies are from the Fermi level, and states are counted down to −12 eV. A shell may have gaps between its marks, so its centre is a mean and needn't be a level. Weight in a distant band can pull a mark far out, and the centre too.", "Densities of states are of both spins, and are converged to about 5%, except beside narrow peaks and in dips. Those at the Fermi level are averaged over about 0.1 eV, so beside a steep edge they take in its tail.", "The rest of the states lies in shells that aren't named, such as most elements' outer s, or in no orbital, as between the atoms. Most metals' empty p shells aren't projected on, so their neighbours' counts and shares take in part of that weight.", "The d shells of Y and Sc are wide enough to take in part of the neighbours' states, so their weight in the filled states and at the Fermi level can be too high."], "values": {"filled_shells": {"Y 4d": {"electrons_per_atom": 2.4, "centre_eV": -1.49, "lower_mark_eV": -5.6, "upper_mark_eV": -0.3}, "Sc 3d": {"electrons_per_atom": 1.9, "centre_eV": -1.33, "lower_mark_eV": -5.5, "upper_mark_eV": -0.2}, "O 2p": {"electrons_per_atom": 4.9, "centre_eV": -6.5, "lower_mark_eV": -7.1, "upper_mark_eV": -5.8}}, "states_at_the_fermi_level_per_eV_per_atom": 0.55, "mean_states_per_eV_per_atom_in_ranges_from_the_fermi_level": {"−1.5 to 0 eV": 0.7, "−0.3 to 0 eV": 0.51, "0 to 0.3 eV": 0.65, "0 to 1.5 eV": 0.93}, "shares_at_the_fermi_level_percent": {"Sc 3d": 67, "Y 4d": 26, "O 2p": 1, "the rest": 6}, "states_at_the_fermi_level_per_eV_per_atom_of_its_element": {"Y 4d": 0.73, "Sc 3d": 0.93, "O 2p": 0.027}}, "structure": {"cell": {"a": 4.52, "c": 4.777}, "sites": [["Y", "1a", 0, 0, 0], ["Sc", "2e", 0, 0.5, 0.5], ["Mg", "1c", 0.5, 0.5, 0], ["O", "1b", 0, 0, 0.5]], "relaxed_in": "r²SCAN", "starting_structure": "a calculated one from the Alexandria database"}, "ground_state": {"method": "r²SCAN", "program": "our DFT code", "energy_above_hull_meV_per_atom": 35, "magnetic_order": "none"}, "notes_on_the_results": {"notes": ["Within 1.5 eV of the Fermi level the density of states, per eV and atom and averaged over about 0.1 eV, is highest (1.49) at +1.15 eV. Within 1.5 eV of the Fermi level it is lowest (0.42) at +0.80 eV."]}, "run_times": {"this_property": ["Our DFT code, r²SCAN single point with density of states (5 atoms, 8×8×8 k-mesh, 3,150-point k-mesh for the density of states): 27 s on 4 vCPUs (AMD EPYC)."]}}